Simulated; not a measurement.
{"formula": "CaGa2Te4", "space_group": "I422", "property": "infrared spectrum", "method": {"name": "r²SCAN+rVV10, from the harmonic vibrations at Γ and the Born charges, with the response to a field in r²SCAN", "program": "dft", "known_error": "In our tests of r²SCAN on 200 measured infrared and Raman lines of 41 crystals, half of the frequencies were within 1.6% and nine in ten within 7%, soft ones worst, but no intensity was compared with a measurement."}, "notes": ["Only a few kinds of bond are examined in naming a mode's motion, so it may also stretch others.", "The lines are at their harmonic, transverse frequencies. Stability away from Γ wasn't calculated. Intensities are areas, averaged over directions and for a mole of the formula as it's written. A relative one has the largest as 100, and is null where symmetry forbids the line. Brackets give the direction of the field that is absorbed. Only the main shares of the kinetic energy are given.", "The values leave out spin–orbit coupling.", "The remaining notes are on the crystal's structure and ground state.", "With spin–orbit coupling a gap in r²SCAN+rVV10 is usually too narrow, so it needn't be nearer the real one than the gap without."], "caution": "Some of these results are doubtful; see the notes after them.", "structure": {"cell": {"a": 8.061, "c": 6.657}, "sites": [["Ca", "2a", 0, 0, 0], ["Ga", "4c", 0, 0.5, 0], ["Te", "8j", 0.179, 0.679, 0.25]], "relaxed_in": "r²SCAN+rVV10", "starting_structure": "a calculated one from the Alexandria database"}, "values": {"infrared_active_lines": 8, "strongest_line_cm-1": 122, "its_intensity_km_per_mol": 576, "total_intensity_km_per_mol": 1739, "highest_polar_longitudinal_frequency_cm-1": 224, "lines": [{"frequency_cm-1": 53, "symmetry": "A2 (∥ c)", "relative_intensity": 4, "raman_active": false, "kinetic_energy": "Te 57%, Ca 42%"}, {"frequency_cm-1": 69, "symmetry": "E (⊥ c)", "relative_intensity": 0, "raman_active": true, "kinetic_energy": "Te 66%, Ga 34%"}, {"frequency_cm-1": 75, "symmetry": "B1", "relative_intensity": null, "raman_active": true, "kinetic_energy": "Te 100%"}, {"frequency_cm-1": 80, "symmetry": "E (⊥ c)", "relative_intensity": 3, "raman_active": true, "kinetic_energy": "Te 66%, Ca 20%"}, {"frequency_cm-1": 83, "symmetry": "A2 (∥ c)", "relative_intensity": 22, "raman_active": false, "kinetic_energy": "Ca 52%, Te 47%"}, {"frequency_cm-1": 109, "symmetry": "B2", "relative_intensity": null, "raman_active": true, "kinetic_energy": "Te 74%, Ga 26%"}, {"frequency_cm-1": 115, "symmetry": "B1", "relative_intensity": null, "raman_active": true, "kinetic_energy": "Te 100%"}, {"frequency_cm-1": 122, "symmetry": "E (⊥ c)", "relative_intensity": 100, "raman_active": true, "kinetic_energy": "Ca 73%, Te 24%"}, {"frequency_cm-1": 142, "symmetry": "A1", "relative_intensity": null, "raman_active": true, "kinetic_energy": "Te 100%"}, {"frequency_cm-1": 178, "symmetry": "E (⊥ c)", "relative_intensity": 3, "raman_active": true, "kinetic_energy": "Ga 63%, Te 36%", "motion": "stretches Ga–Te"}, {"frequency_cm-1": 185, "symmetry": "A2 (∥ c)", "relative_intensity": 98, "raman_active": false, "kinetic_energy": "Ga 78%, Te 22%", "motion": "stretches Ga–Te"}, {"frequency_cm-1": 206, "symmetry": "E (⊥ c)", "relative_intensity": 72, "raman_active": true, "kinetic_energy": "Ga 66%, Te 34%", "motion": "stretches Ga–Te"}, {"frequency_cm-1": 238, "symmetry": "B2", "relative_intensity": null, "raman_active": true, "kinetic_energy": "Ga 74%, Te 26%", "motion": "stretches Ga–Te"}]}, "ground_state": {"method": "r²SCAN+rVV10", "program": "dft", "energy_above_hull_meV_per_atom": 40, "magnetic_order": "none"}, "notes_on_the_results": {"notes": ["By symmetry, the optical modes are A1 + 2B1 + 2B2, seen in Raman spectra alone; 3A2, seen in infrared spectra alone; and 5E, seen in both Raman and infrared spectra.", "The second strongest line, at 185 cm⁻¹, is 98% as strong as the strongest, so a small error could make them change places.", "The Born charges, as means over directions and each element's atoms, are 2.88 for Ca, 2.79 for Ga and −2.11 for Te. A line's dipole needn't follow from the mean Born charges, since their principal values run from 2.32 to 3.70 for Ga and from −2.74 to −1.46 for Te.", "The remaining notes are on the crystal's structure and ground state.", "Another structure of this formula, one built by analogy with a form of SrGa₂Te₄, in space group Cccm, lies 18 meV per atom below the crystal.", "In r²SCAN+rVV10, a gap as narrow as this crystal's is often half the real one, or less."]}, "run_times": {"this_property": ["r²SCAN+rVV10 finite-difference Γ-point phonons with their ground state (7 atoms, 192 k-points): 82 s on 16 vCPUs (Intel Xeon).", "r²SCAN DFPT permittivity and Born charges with their ground state (7 atoms, 192 k-points, 8×8×8 k-mesh for the density and further k-points of its own for the field's response): 42 s on 16 vCPUs (AMD EPYC).", "Together these used 33 vCPU-minutes."]}}